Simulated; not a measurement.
{"subject": "Diffusion of one P adatom on bare TaC(100)", "series": ["Adatoms on bare TaC(100), in which the adatom changes", "P adatoms on bare faces of compounds and semiconductors, in which the substrate changes"], "substrate": "The cell has Ta₃₆C₃₆ and one adatom, in 9.45 × 9.45 Å at 90°, and is 22.2 Å high. The slab was cut from the bulk crystal, with 4 atomic layers. The lowest 2 are held at the bulk's places. Its lattice constants are r²SCAN+rVV10's. The clean slab was relaxed in each semilocal method, also from one random shake, which found nothing lower by over 0.02 eV.", "method": {"r²SCAN+rVV10": "Plane-wave PAW in the DFT code, with a cutoff of 450 eV (the middle of a smooth one), 4 × 4 k-points shifted off Γ, Gaussian smearing of 0.15 eV extrapolated to zero, and a dipole correction. Sites and saddles were run without spin, unless a test of each found a lower magnetic state. Each site and saddle is converged to 0.03 eV/Å on DFT's own forces, and each saddle's DFT curvature along its path is negative or nearly zero, unless a doubt says otherwise. Forces had an SCF tolerance of 1e-6 eV an atom, which is looser than the default. Each energy had the default, and the program's search for lower electronic states.", "rev-vdW-DF2": "Converged in the same way in the same cell, with a cutoff of 420 eV. Its points began at r²SCAN+rVV10's, and it had no search of its own for other sites or paths.", "RPBE": "Converged in the same way in the same cell, with a cutoff of 420 eV. Its points began at r²SCAN+rVV10's, and it had no search of its own for other sites or paths.", "search": "The learned potential PET-MAD-S v1.6.0, corrected to this case's 11 r²SCAN+rVV10 points, proposed the structures. From 6 unlike places it found 1 site and traced 1 path between sites. Exchange with the surface's atoms isn't covered. Every energy here is DFT's, but which sites a saddle joins, and the stability of each point in other directions, rest on that corrected potential.", "left_out": "The energies have no zero-point or thermal part, and no spin–orbit coupling. The cell is neutral, and the surface has no defects but those named."}, "known_errors": ["Against 87 measured barriers on flat faces, mostly of metals, r²SCAN+rVV10's median error is 26% (0.08 eV), more often too high than too low, which misses our mark of 20%. Between cases that share an adatom or a substrate and differ by over 0.1 eV, it has the right order in 169 of 186 pairs, with a mean error of 47% of the mean difference. The measurements have errors too, and those of different laboratories sometimes differ severalfold. Only 9 of them aren't on metals (Ge(001), Si(001), TiO2(110), graphene), and there the median error is 31% (0.09 eV), or 26% in PBEsol.", "Against 26 measured adsorption energies of metal atoms, nearly all on metals, r²SCAN+rVV10's median error is 26% (0.53 eV; always guessing the measured median gives 15%), and it binds too strongly in 21. That misses our mark of 10%.", "A harder search from other starts, begun on another potential, was made for 19 random cases of this sort (4 slower ones, on the less symmetric faces above all, had not ended, and may do worse). It changed 1 of 18 barriers by over 0.03 eV (+0.12 eV), and 3 more had a value in only one of the searches. Rearranged structures are only met by chance, and it met one over 0.1 eV below the usual search's lowest in 4 of those cases. In one its lowest site was 0.1 eV (3%) lower.", "Thicker or wider slabs of this sort weren't tried with an adatom."], "meanings": "An adsorption energy is from the clean slab and the free atom, and is negative where the atom binds. A barrier for hopping is the highest saddle on the lowest route that was found from the adatom's lowest site to a copy of it, less that site's energy. A structure counts as rearranged, and not as a site, if an atom of the slab has left its place, or if the adatom lies over 2 Å below where it would touch the slab from above (by covalent radii).", "energies_eV": {"barrier for hopping, in the easiest direction": {"r²SCAN+rVV10": 0.962, "rev-vdW-DF2": 0.906, "RPBE": 0.844}, "adsorption energy": {"r²SCAN+rVV10": -4.291, "rev-vdW-DF2": -4.302, "RPBE": -3.688}}, "agreement_between_methods": ["The barrier for hopping spans 0.118 eV among these 3 methods, or 13% of their mean size.", "The adsorption energy spans 0.614 eV among these 3 methods, or 15% of their mean size.", "They agree on the sign of each energy that more than one of them gives."], "rates_per_second": {"about": "At 25, 100, 250 and 400 °C, for crossing one copy of that saddle from the site that its barrier counts from, by transition-state theory with no tunnelling or recrossing. Every method takes r²SCAN+rVV10's prefactors, which treat the adatom alone, on a held slab, as a quantum harmonic oscillator. The prefactors haven't been checked against measurements, and an error of 0.1 eV in a barrier changes a rate 49-fold at 25 °C and 5.6-fold at 400 °C.", "hopping, in the easiest direction": {"prefactor": "9.1e11, 9.2e11, 9.3e11, 9.3e11 (from vibrations of 2.7, 2.7 and 13.0 THz at the site, and 9.7 and 10.7 THz across the saddle)", "r²SCAN+rVV10": "5.0e-5, 9.4e-2, 5.0e2, 5.9e4", "rev-vdW-DF2": "4.4e-4, 5.3e-1, 1.7e3, 1.5e5", "RPBE": "4.9e-3, 3.7e0, 6.9e3, 4.5e5", "fastest_over_slowest": "99, 39, 14, 7.6"}}, "routes_in_r²SCAN+rVV10": {"barrier for hopping, in the easiest direction": "Routes of this height span the whole plane. On the corrected potential one of them has 1 move, of 3.1 Å, and advances by (0.0, 3.1) Å."}, "sites_and_saddles_in_r²SCAN+rVV10": {"lowest site": {"nearest_neighbours_A": "1 C at 1.79, 4 Ta at 2.86", "height_over_the_clean_slab's_outermost_atom_A": 1.6, "most_displaced_atom_of_the_slab": "C, by 0.19 Å", "adatom's_Bader_charge_e": -0.05, "adatom's_Hirshfeld_moment_muB": 0.0, "change_in_the_work_function_eV": 0.39, "atoms_around_the_adatom_A": "P 0.00 0.00 0.00; C 0.00 -0.01 -1.79; Ta -1.62 1.61 -1.72; Ta 1.62 1.61 -1.72; Ta -1.62 -1.62 -1.72; Ta 1.62 -1.62 -1.72; C 0.00 3.15 -1.60; C -3.16 0.00 -1.60; C 3.16 0.00 -1.60; C 0.00 -3.16 -1.60; Ta 0.00 0.00 -3.86"}, "saddle of the hop": {"energy_over_the_lowest_site_eV": 0.962, "nearest_neighbours_A": "2 C at 2.09, 2 Ta at 2.44", "height_over_the_clean_slab's_outermost_atom_A": 1.54, "most_displaced_atom_of_the_slab": "Ta, by 0.16 Å", "adatom's_Bader_charge_e": -0.13, "adatom's_Hirshfeld_moment_muB": 0.0, "change_in_the_work_function_eV": 0.24, "adatom's_rough_share_of_the_motion_along_the_path": 0.83, "atoms_around_the_adatom_A": "P 0.00 0.00 0.00; C 1.53 0.00 -1.42; C -1.53 0.00 -1.42; Ta 0.00 1.74 -1.71; Ta 0.00 -1.74 -1.71; C -1.59 3.17 -1.54; C 1.59 3.17 -1.54; C 1.59 -3.17 -1.54; C -1.59 -3.17 -1.54; Ta 3.17 1.58 -1.71; Ta -3.17 -1.58 -1.71; Ta -3.17 1.58 -1.71; Ta 3.17 -1.58 -1.71; Ta -1.53 0.00 -3.76; Ta 1.53 0.00 -3.76; C 0.00 1.59 -3.83; C 0.00 -1.59 -3.83"}}, "clean_surface": {"work_function_eV": {"r²SCAN+rVV10": 3.59, "rev-vdW-DF2": 3.88, "RPBE": 3.41}, "top_layer's_d_band_centre_from_the_Fermi_level_eV": {"r²SCAN+rVV10": {"Ta": 0.7}}}, "free_atom": {"moment_muB": {"r²SCAN+rVV10": 3.0, "rev-vdW-DF2": 3.0, "RPBE": 3.0}}, "run_times": ["r²SCAN+rVV10 relaxation of a clean slab (72 atoms): 499 s on 16 vCPUs (AMD EPYC).", "search for sites and paths on the learned potential PET-MAD-S v1.6.0 (73 atoms): 135 s on 8 vCPUs (AMD EPYC).", "r²SCAN+rVV10 single points that steer the search in the DFT code, 2 runs (73 atoms): 11 to 19 s each on one H100.", "search for sites and paths on the learned potential PET-MAD-S v1.6.0, corrected to the DFT points so far, 3 runs (73 atoms): 68 to 114 s each on 8 vCPUs (AMD EPYC, Intel Xeon).", "r²SCAN+rVV10 points that settle a minimum, and its search for lower states, in the DFT code (73 atoms): 47 s on one H100.", "r²SCAN+rVV10 points that settle a saddle, and its search for lower states, in the DFT code (73 atoms): 66 s on one H100.", "r²SCAN+rVV10 single point of a clean slab, with the search for lower states, in the DFT code (72 atoms): 606 s on 16 vCPUs (Intel Xeon).", "r²SCAN+rVV10 states of a free atom in the DFT code (1 atoms): 36 s on 8 vCPUs (AMD EPYC).", "r²SCAN+rVV10 single points for the adatom's vibrations in the DFT code, 2 runs (73 atoms): 27 to 28 s each on one H100.", "rev-vdW-DF2 relaxation of a clean slab, 2 runs (72 atoms): 44 to 298 s each on 16 vCPUs (AMD EPYC).", "rev-vdW-DF2 single point of a clean slab, with the search for lower states, in the DFT code (72 atoms): 289 s on 16 vCPUs (AMD EPYC).", "rev-vdW-DF2 states of a free atom in the DFT code (1 atoms): 26 s on 8 vCPUs (AMD EPYC).", "rev-vdW-DF2 points that settle a minimum, and its search for lower states, in the DFT code (73 atoms): 41 s on one H100.", "rev-vdW-DF2 points that settle a saddle, and its search for lower states, in the DFT code (73 atoms): 39 s on one H100.", "RPBE relaxation of a clean slab, 2 runs (72 atoms): 25 to 300 s each on 16 vCPUs (AMD EPYC).", "RPBE single point of a clean slab, with the search for lower states, in the DFT code (72 atoms): 260 s on 16 vCPUs (AMD EPYC).", "RPBE states of a free atom in the DFT code (1 atoms): 13 s on 8 vCPUs (AMD EPYC).", "RPBE points that settle a minimum, and its search for lower states, in the DFT code (73 atoms): 38 s on one H100.", "RPBE points that settle a saddle, and its search for lower states, in the DFT code (73 atoms): 47 s on one H100."]}